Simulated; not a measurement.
{"fragment": "CH3CH(CH3)OH", "formula": "C3H8O", "covered_by": "chd*, 3 in the cell, or 1.9 a nm²", "abbreviations": {"chd": "1,3-cyclohexadiene, C6H8"}, "face": "Ru(0001)", "about": "Part of a network of reactions for the thermal atomic layer deposition of Ru on itself. The slab was cut from the crystal at rev-vdW-DF2's lattice (a = 2.711, c = 4.276 Å), and is 6.4 Å thick, with its lowest 50% of atoms held. In rev-vdW-DF2's tests of this slab with Cl, CO and an adatom, a finer k-mesh than the energies' moved an energy of adsorption by up to 0.01 eV (0.5%), a wider cell (where the site was the same) by 0.01 eV (0.6%), and more held layers by 0.07 eV (3.3%), where the percentages are of those energies' mean size.", "method": "Plane-wave PAW DFT in our DFT code. rev-vdW-DF2 made the structures and vibrations, from starts that learned potentials proposed, and r²SCAN+rVV10, optB88-vdW and RPBE are single points on those structures. optB88-vdW is close kin to rev-vdW-DF2, so their agreement shows little. RPBE has no dispersion, so it binds large fragments too weakly, to the slab and to each other. A star marks what is adsorbed. Energies are electronic, with no zero-point energy unless they say so. PET-MAD ran with D3 dispersion. The slab is Ru100, with its lowest 50 atoms held, in a cell of 1.59 nm² by 25 Å, with a dipole correction. Its k-mesh is 2×2 shifted for structures and 3×3 shifted for energies, which are extrapolated from a Gaussian smearing of 0.2 eV. Each energy had a search for lower electronic states. rev-vdW-DF2's also tested for a magnet, and the other methods have spin only where it found one. In a bond or a structure the slab's atoms are marked (s) and the layer's (l), and z is from the slab's highest atom under the layer alone. Atoms count as bonded within 1.22 times the sum of their covalent radii plus 0.1 Å, and hollows of different stacking aren't told apart. Wavenumbers are with the slab held still, so by the reduced mass the stretch of a bond to one of its atoms is too low, by up to about half where that atom is much the lighter. The layer is held still too, so the stretch of a heavy atom's bond to one of its light atoms can be several times too low. The layer's copies are spectators, and whatever the equation names is added to them. Every structure has that same count, which stay whole on the slab but are arranged anew, and its energy is taken against the layer alone, as its own search arranged it, which needn't be the lowest way. What is added can squeeze the spectators into the rest of a small cell, which can cost more than on a wide face at this coverage. Only a metal atom that is added, bare or in a complex, may bond to spectators, and not if one of its ligands is their like. Any other bond to one counts as another species, and so as another step. Whether such a layer would form, or last at a process's temperature, isn't tested here.", "the_layer_alone_in_rev-vdW-DF2": {"copies_by_their_bonds": {"C to 1 Ru (×3); C to 2 Ru; H to 1 Ru": 3}}, "known_errors": ["Against 9 binding energies of H, O and small molecules on Ru, Rh and Ir, derived from measurements, the mean absolute error was 0.33 eV (29% of the mean size) in rev-vdW-DF2, 0.49 (43%) in r²SCAN+rVV10, 0.33 (29%) in optB88-vdW and 0.29 (25%) in RPBE. In rev-vdW-DF2, all of them were too strong. RPBE's error is mostly that of NH₃ and two alkanes, which it binds too weakly or not at all. In rev-vdW-DF2, 7 differences between them of over 0.2 eV (0.61 on average) were 25% off, and 100% had the right sign. So rev-vdW-DF2 missed our pass mark (0.2 eV and 25%, with differences under 50% off and 85% right in sign). Trends between faces are barely tested. No measured case had a halogen, a precursor or a large ligand, or was on Mo or a compound.", "That check is of clean faces. Among spectators only two values were checked, water's binding among O on Ru and CO's barrier to burning among O on Rh (with 0.44 of a layer, against the measured 0.5), and the mean absolute error was 0.18 eV (20% of the mean size) in rev-vdW-DF2, 0.33 (37%) in r²SCAN+rVV10, 0.18 (21%) in optB88-vdW and 0.27 (30%) in RPBE. These are too few for a pass.", "A lower arrangement may exist. A fragment that is no step's reactant has seldom had such a start.", "Of 161 random states and tops on covered faces, a search twice as long from another seed found one lower by over 0.1 eV for 29 (18%), by 1.12 eV at most, and only a higher one for 25. It found one for 1 of the 2 that had none.", "In 14 random cases with no spin in the narrower cells, VASP's r²SCAN+rVV10 gave the saddles' heights over their two ends within 0.008 eV of this program's on average (1.0% of their mean size), and 0.04 eV at worst."], "search": "The learned potential PET-MAD relaxed 73 starts, and then 32 changes to the lowest. Another learned potential relaxed the lowest again. DFT relaxed 4 of the proposed structures.", "reaction": "CH3CH(CH3)OH(g) → CH3CH(CH3)OH*", "its_energy_eV": {"covered": {"optB88-vdW": -0.93, "RPBE": 0.29, "signs": "differ, but only by RPBE's"}, "clean": {"rev-vdW-DF2": -0.91, "r²SCAN+rVV10": -1.1, "optB88-vdW": -0.97, "RPBE": -0.02}}, "rise_from_the_clean_face_eV": {"rev-vdW-DF2": 0.15, "optB88-vdW": 0.03, "RPBE": 0.31, "signs": "too near zero to tell"}, "in_rev-vdW-DF2": {"bonded": "O to 1 Ru", "bonded_on_the_clean_face": "O to 1 Ru", "bonds_to_the_slab_Å": {"O11–Ru(s)": [2.33]}, "own_bonds_Å": {"C1–C5": 1.52, "C5–C7": 1.51, "C5–O11": 1.46}, "bader_charge_e": -0.03, "bader_charges_e": {"C1": 0.02, "C5": 0.43, "C7": 0.02, "O11": -1.05}, "work_function_eV": {"the_layer_alone": 3.68, "with_it": 3.68}, "wavenumbers_cm-1": "42 54 66 105 119 171 222 266 366 408 484 535 787 892 906 924 1061 1086 1146 1215 1298 1333 1354 1364 1415 1422 1438 1445 2769 2886 2932 2968 2998 3008 3013 3327", "to_the_nearest_spectators_Å": ["H4–H(l) 2.37", "O11–H(l) 2.59", "H8–H(l) 2.64"], "structure_Å": "C1 0.00 0.00 4.19; H2 0.88 0.09 4.84; H3 -0.90 0.23 4.79; H4 -0.08 -1.04 3.85; C5 0.10 0.95 3.01; H6 -0.79 0.82 2.35; C7 0.22 2.41 3.41; H8 0.33 3.04 2.51; H9 -0.68 2.73 3.95; H10 1.10 2.57 4.05; O11 1.28 0.62 2.22; H12 1.30 -0.35 2.07; Ru(s) 1.26 0.85 -0.10; H(l) -0.55 -2.72 2.23; H(l) 3.85 0.36 2.50; H(l) -1.35 5.08 2.51"}, "notes": ["Some of the clean face's values are from a cell of another width."], "run_times": ["a search for a fragment's layers with the learned potential PET-MAD (226 atoms): 4,389 s on 16 vCPUs (AMD EPYC).", "anneals by molecular dynamics, and relaxations with a learned potential, and not DFT (142 atoms): 111 s on one shared H100.", "relaxations with a learned potential, and not DFT, 2 runs (142 to 154 atoms): 1 s each on one shared H100.", "rev-vdW-DF2 relaxation of a slab in our DFT code, 8 runs (142 to 154 atoms): 220 to 738 s each on 16 vCPUs (AMD EPYC, Intel Xeon).", "rev-vdW-DF2 single point on a slab in our DFT code, with a search for lower electronic states, 4 runs (142 to 154 atoms): 130 to 2,027 s each on 16 vCPUs (AMD EPYC, Intel Xeon).", "a search for a fragment's poses with the learned potential PET-MAD (112 atoms): 652 s on 16 vCPUs (Intel Xeon).", "a search for a fragment's poses among spectators with the learned potential PET-MAD (154 atoms): 643 s on 16 vCPUs (Intel Xeon).", "r²SCAN+rVV10 single point on a slab in our DFT code, with a search for lower electronic states, 2 runs (142 to 154 atoms): 298 to 327 s each on 16 vCPUs (AMD EPYC).", "optB88-vdW single point on a slab in our DFT code, with a search for lower electronic states, 2 runs (142 to 154 atoms): 103 to 106 s each on 16 vCPUs (AMD EPYC).", "RPBE single point on a slab in our DFT code, with a search for lower electronic states, 2 runs (142 to 154 atoms): 69 to 123 s each on 16 vCPUs (AMD EPYC).", "rev-vdW-DF2 force constants of an adsorbate by finite differences in our DFT code, 2 runs (154 atoms): 3,938 to 5,714 s each on 16 vCPUs (Intel Xeon)."]}